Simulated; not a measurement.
{"formula": "NiIrSbO6", "space_group": "P4_2nm", "property": "infrared spectrum", "method": {"name": "r²SCAN+U (U = 2.4 eV on Ni), from the harmonic vibrations at Γ and the Born charges, with those charges from Berry phases, and with the electronic permittivity in HSE06", "program": "dft", "known_error": "In our tests of r²SCAN on 200 measured infrared and Raman lines of 41 crystals, half of the frequencies were within 1.6% and nine in ten within 7%, soft ones worst, but no intensity was compared with a measurement; none of those tests was on a magnet."}, "notes": ["In our tests HSE06's electronic permittivity was 5% below the measured one in MnO, and 7 to 25% below PBEsol+U's in four oxides.", "By symmetry, the optical modes are 3B1 + 9B2, seen in Raman spectra alone; 8A1 + 14E, seen in both Raman and infrared spectra; and 3A2, seen in neither.", "Only a few kinds of bond are examined in naming a mode's motion, so it may also stretch others.", "The lines are at their harmonic, transverse frequencies. Stability away from Γ wasn't calculated. Intensities are areas, averaged over directions and for a mole of the formula as it's written. A relative one has the largest as 100, and is null where symmetry forbids the line. Brackets give the direction of the field that is absorbed. Only the main shares of the kinetic energy are given.", "The values leave out spin–orbit coupling.", "The remaining notes are on the crystal's structure and ground state.", "The magnetic orders were compared without spin–orbit coupling, which is strong on Ir, and can change which is lowest.", "r²SCAN+U can choose the wrong magnetic order, or give one to a crystal that really has none."], "caution": "Some of these results are doubtful; see the notes after them.", "values": {"infrared_active_lines": 22, "strongest_line_cm-1": 508, "its_intensity_km_per_mol": 2537, "total_intensity_km_per_mol": 9113, "highest_polar_longitudinal_frequency_cm-1": 782, "lines": [{"frequency_cm-1": 107, "symmetry": "E (⊥ c)", "relative_intensity": 0, "raman_active": true, "kinetic_energy": "Ir 47%, Sb 42%"}, {"frequency_cm-1": 117, "symmetry": "B1", "relative_intensity": null, "raman_active": true, "kinetic_energy": "O 100%"}, {"frequency_cm-1": 153, "symmetry": "E (⊥ c)", "relative_intensity": 1, "raman_active": true, "kinetic_energy": "Ni 45%, Ir 21%, Sb 21%"}, {"frequency_cm-1": 167, "symmetry": "B2", "relative_intensity": null, "raman_active": true, "kinetic_energy": "Ir 59%, Sb 21%"}, {"frequency_cm-1": 208, "symmetry": "A2", "relative_intensity": null, "raman_active": false, "kinetic_energy": "O 100%"}, {"frequency_cm-1": 218, "symmetry": "E (⊥ c)", "relative_intensity": 11, "raman_active": true, "kinetic_energy": "Sb 53%, O 25%, Ir 18%"}, {"frequency_cm-1": 235, "symmetry": "B2", "relative_intensity": null, "raman_active": true, "kinetic_energy": "Sb 44%, Ir 28%"}, {"frequency_cm-1": 236, "symmetry": "E (⊥ c)", "relative_intensity": 0, "raman_active": true, "kinetic_energy": "Ni 77%, Ir 18%"}, {"frequency_cm-1": 271, "symmetry": "E (⊥ c)", "relative_intensity": 0, "raman_active": true, "kinetic_energy": "Ni 36%, Sb 30%, O 18%"}, {"frequency_cm-1": 274, "symmetry": "B2", "relative_intensity": null, "raman_active": true, "kinetic_energy": "Ni 66%, Sb 23%"}, {"frequency_cm-1": 275, "symmetry": "A2", "relative_intensity": null, "raman_active": false, "kinetic_energy": "O 100%"}, {"frequency_cm-1": 282, "symmetry": "A1 (∥ c)", "relative_intensity": 4, "raman_active": true, "kinetic_energy": "Sb 55%, Ir 40%"}, {"frequency_cm-1": 288, "symmetry": "E (⊥ c)", "relative_intensity": 1, "raman_active": true, "kinetic_energy": "O 70%"}, {"frequency_cm-1": 288, "symmetry": "A1 (∥ c)", "relative_intensity": 0, "raman_active": true, "kinetic_energy": "Ni 81%"}, {"frequency_cm-1": 298, "symmetry": "E (⊥ c)", "relative_intensity": 21, "raman_active": true, "kinetic_energy": "O 88%"}, {"frequency_cm-1": 324, "symmetry": "E (⊥ c)", "relative_intensity": 37, "raman_active": true, "kinetic_energy": "O 79%"}, {"frequency_cm-1": 337, "symmetry": "B1", "relative_intensity": null, "raman_active": true, "kinetic_energy": "O 100%"}, {"frequency_cm-1": 368, "symmetry": "B1", "relative_intensity": null, "raman_active": true, "kinetic_energy": "O 100%"}, {"frequency_cm-1": 384, "symmetry": "A2", "relative_intensity": null, "raman_active": false, "kinetic_energy": "O 100%"}, {"frequency_cm-1": 487, "symmetry": "E (⊥ c)", "relative_intensity": 0, "raman_active": true, "kinetic_energy": "O 97%"}, {"frequency_cm-1": 508, "symmetry": "A1 (∥ c)", "relative_intensity": 100, "raman_active": true, "kinetic_energy": "O 80%", "motion": "stretches Ir–O and Sb–O"}, {"frequency_cm-1": 519, "symmetry": "E (⊥ c)", "relative_intensity": 3, "raman_active": true, "kinetic_energy": "O 92%"}, {"frequency_cm-1": 536, "symmetry": "E (⊥ c)", "relative_intensity": 3, "raman_active": true, "kinetic_energy": "O 98%", "motion": "stretches Sb–O and Ir–O"}, {"frequency_cm-1": 545, "symmetry": "B2", "relative_intensity": null, "raman_active": true, "kinetic_energy": "O 94%"}, {"frequency_cm-1": 549, "symmetry": "A1 (∥ c)", "relative_intensity": 4, "raman_active": true, "kinetic_energy": "O 98%"}, {"frequency_cm-1": 577, "symmetry": "E (⊥ c)", "relative_intensity": 94, "raman_active": true, "kinetic_energy": "O 96%", "motion": "stretches Ir–O and Sb–O"}, {"frequency_cm-1": 584, "symmetry": "A1 (∥ c)", "relative_intensity": 0, "raman_active": true, "kinetic_energy": "O 99%", "motion": "stretches Sb–O"}, {"frequency_cm-1": 590, "symmetry": "B2", "relative_intensity": null, "raman_active": true, "kinetic_energy": "O 89%"}, {"frequency_cm-1": 627, "symmetry": "B2", "relative_intensity": null, "raman_active": true, "kinetic_energy": "O 91%", "motion": "stretches Sb–O and Ir–O"}, {"frequency_cm-1": 648, "symmetry": "E (⊥ c)", "relative_intensity": 68, "raman_active": true, "kinetic_energy": "O 92%", "motion": "stretches Sb–O and Ir–O"}, {"frequency_cm-1": 650, "symmetry": "A1 (∥ c)", "relative_intensity": 2, "raman_active": true, "kinetic_energy": "O 100%", "motion": "stretches Ir–O and Sb–O"}, {"frequency_cm-1": 660, "symmetry": "B2", "relative_intensity": null, "raman_active": true, "kinetic_energy": "O 98%", "motion": "stretches Ir–O"}, {"frequency_cm-1": 660, "symmetry": "E (⊥ c)", "relative_intensity": 0, "raman_active": true, "kinetic_energy": "O 97%", "motion": "stretches Ir–O"}, {"frequency_cm-1": 718, "symmetry": "A1 (∥ c)", "relative_intensity": 2, "raman_active": true, "kinetic_energy": "O 99%", "motion": "stretches Sb–O"}, {"frequency_cm-1": 719, "symmetry": "B2", "relative_intensity": null, "raman_active": true, "kinetic_energy": "O 97%"}, {"frequency_cm-1": 769, "symmetry": "A1 (∥ c)", "relative_intensity": 4, "raman_active": true, "kinetic_energy": "O 100%", "motion": "stretches Ir–O and Sb–O"}, {"frequency_cm-1": 780, "symmetry": "B2", "relative_intensity": null, "raman_active": true, "kinetic_energy": "O 99%", "motion": "stretches Ir–O and Sb–O"}]}, "structure": {"cell": {"a": 4.574, "c": 9.334}, "sites": [["Ni", "2a", 0, 0, 0], ["Ir", "2a", 0, 0, 0.3356], ["Sb", "2a", 0, 0, 0.6685], ["O", "4c", 0.1909, 0.1909, 0.4981], ["O", "4c", 0.1934, 0.1934, 0.1701], ["O", "4c", 0.2015, 0.2015, 0.8314]], "relaxed_in": "r²SCAN+U (U = 2.4 eV on Ni)", "starting_structure": "a calculated one from the Alexandria database"}, "ground_state": {"method": "r²SCAN+U", "program": "dft", "energy_above_hull_meV_per_atom": 34, "magnetic_order": "antiferromagnetic"}, "notes_on_the_results": {"notes": ["The second strongest line, at 577 cm⁻¹, is 94% as strong as the strongest, so a small error could make them change places.", "The Born charges, as means over directions and each element's atoms, are 2.04 for Ni, 5.66 for Ir, 5.85 for Sb and −2.26 for O. A line's dipole needn't follow from the mean Born charges, since their principal values run from 4.01 to 7.37 for Ir and from −4.84 to −1.15 for O.", "The remaining notes are on the crystal's structure and ground state.", "The crystal has moments on Ir, which has no U, and in our tests on such compounds the gap in r²SCAN+U was typically a third of HSE06's."]}, "run_times": {"this_property": ["r²SCAN+U finite-difference Γ-point phonons with their ground state (36 atoms, 100 k-points, spin-polarised): 54 min on 16 vCPUs (Intel Xeon).", "r²SCAN+U single point with Berry-phase polarisation, 22 runs (36 atoms, 6×6×6 k-mesh, spin-polarised): 33 s to 7.4 min each on 16 vCPUs, summing to 61 min.", "HSE06 single point (36 atoms, 32 k-points, spin-polarised): 89 s on 16 vCPUs (AMD EPYC).", "HSE06 DFPT permittivity and Born charges with their ground state (36 atoms, 32 k-points, further k-points of its own for the field's response, spin-polarised): 9.4 min on 32 vCPUs (Intel Xeon).", "Together these used 36 vCPU-hours."]}}